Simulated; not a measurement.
{"material": "amorphous Bi₆₆Nb₃₄ oxide", "nominal_atomic_percent": {"Bi": 23.24, "Nb": 11.97, "O": 64.79}, "how_its_cells_were_made": "The learned potential PET-MAD-S 1.6 cooled 6 melts of about 100 atoms (starting temperature 3900 to 4400 K) at 85 to 97 K/ps, with its pressure corrected to DFT's, to 45% of their starting temperature, and then to 300 K in a few ps. VASP, in r²SCAN+rVV10 without spin, then relaxed each glass's atoms and volume at 0 K. Springs kept the hot anions from pairing. So fast a quench leaves more disorder than a real glass has, and the composition may really crystallise or unmix.", "cell": "Number 3 of 6. One cell's values scatter about the glass's.", "atoms_in_the_cell": {"Bi": 24, "Nb": 12, "O": 66}, "structure": {"method": "A learned potential's quench, last relaxed in r²SCAN+rVV10 by our DFT code.", "cubic_cell_side_angstrom": 11.806, "positions_angstrom": {"Bi": [[4.46, 10.67, 11.09], [5.03, 2.15, 8.27], [3.39, 7.0, 0.71], [3.93, 11.62, 2.47], [10.74, 3.62, 8.94], [6.02, 5.93, 2.94], [8.13, 8.97, 8.45], [8.38, 7.4, 5.29], [10.35, 6.83, 11.16], [4.31, 8.39, 4.62], [1.76, 6.18, 8.56], [2.05, 3.17, 6.76], [0.66, 1.41, 0.53], [2.12, 4.6, 3.62], [9.66, 10.29, 11.41], [7.04, 10.04, 2.4], [6.95, 3.98, 0.18], [7.74, 5.36, 8.7], [0.2, 7.45, 3.38], [4.73, 5.33, 6.87], [6.82, 11.7, 5.85], [10.08, 10.89, 4.65], [7.74, 1.09, 10.16], [3.66, 10.39, 7.47]], "Nb": [[8.94, 1.6, 1.68], [0.79, 9.78, 9.76], [10.08, 4.71, 2.91], [7.99, 3.66, 5.83], [3.74, 2.97, 1.1], [6.83, 7.7, 0.08], [10.6, 0.18, 8.24], [0.88, 4.72, 0.35], [11.64, 8.64, 6.93], [1.2, 9.82, 1.66], [4.75, 2.65, 4.3], [4.82, 7.65, 9.29]], "O": [[9.62, 8.5, 9.96], [3.28, 4.32, 8.17], [10.8, 1.82, 1.81], [0.82, 5.85, 10.67], [0.44, 8.11, 8.96], [4.4, 2.82, 6.32], [5.02, 8.62, 11.36], [7.46, 7.06, 7.17], [7.32, 1.97, 0.64], [11.72, 1.44, 7.68], [4.96, 3.22, 11.57], [3.93, 7.55, 7.62], [8.73, 10.88, 9.6], [9.69, 11.21, 6.75], [4.81, 1.87, 2.38], [0.95, 11.54, 2.18], [9.88, 8.05, 7.09], [8.77, 4.84, 4.55], [1.62, 3.11, 1.55], [2.8, 2.64, 4.28], [6.19, 3.85, 4.64], [8.31, 1.96, 5.46], [9.97, 6.56, 2.92], [4.28, 4.12, 2.77], [5.29, 10.2, 6.11], [8.22, 6.45, 11.7], [0.41, 3.24, 11.01], [6.85, 7.79, 9.81], [2.92, 4.86, 0.49], [4.12, 6.82, 3.04], [0.98, 7.33, 6.5], [8.53, 0.27, 2.85], [5.06, 9.78, 3.3], [5.5, 6.27, 0.5], [2.07, 8.88, 3.02], [0.26, 10.36, 7.82], [6.86, 7.85, 2.04], [8.44, 9.57, 4.7], [11.58, 4.32, 3.84], [10.03, 5.57, 9.58], [10.88, 4.76, 1.07], [9.17, 4.14, 7.29], [2.51, 4.96, 5.69], [1.08, 6.38, 1.67], [7.64, 9.49, 0.21], [9.41, 1.5, 8.94], [0.55, 4.45, 7.85], [11.38, 11.32, 10.02], [5.57, 11.19, 1.19], [3.29, 7.07, 10.22], [5.38, 0.89, 4.6], [3.66, 0.59, 8.07], [3.12, 1.25, 0.59], [5.46, 5.85, 8.89], [7.65, 3.41, 10.1], [6.57, 0.84, 7.71], [2.54, 10.22, 9.73], [11.46, 9.33, 5.15], [8.69, 3.47, 2.26], [2.98, 10.2, 0.78], [0.57, 9.34, 11.59], [6.19, 7.25, 4.72], [9.27, 0.67, 11.72], [6.61, 4.06, 7.24], [11.3, 9.04, 2.21], [5.04, 9.62, 8.9]]}}, "density": {"method": "The volume that VASP's r²SCAN+rVV10 gave after the learned potential's quench.", "known_error": "It was 4% from the measured density (root mean square) in 45 oxide glasses and dense films.", "g_per_cm3": 7.25}, "thermal_conductivity": {"method": "Calculated by the harmonic theory of Allen and Feldman, in r²SCAN+rVV10 without spin, by our plane-wave PAW DFT code. That relaxed the cell's atoms again at its volume, to 0.003 eV/Å, and found its force constants by perturbation theory, at 500 eV and Γ. They were interpolated to 4×4×4 wavevectors, with the long-ranged forces of the Born charges. A mode's diffusivity sums its couplings to the others by the heat flux, and we gave that sum's delta function a Gaussian's standard deviation of 0.85 meV, which is four spacings of the lower half of the modes. The modes have Bose–Einstein statistics, and the structure is frozen at every temperature. Anharmonicity, the long free paths of sound waves, any electrons' heat and a film's interfaces are left out.", "known_error": "It usually reads low, and it failed its check on films. For about 55 bulk oxide glasses at room temperature, it gave a median 0.8 of the measured value, and 0.65 to 1.1 for eight in ten. About a quarter of those were measured as diffusivities, which we multiplied by our own heat capacities. For 19 oxide and nitride films the median was 0.8 too, but that range was 0.5 to 1.6, and it predicted the changes between one laboratory's films no better than assuming none. In–Zn and In–Ga–Zn oxides read 0.45 to 0.75, and no oxide of Hf or Zr could be checked. Other temperatures are nearly unchecked, and the cold values can be much lower still, as Si₃N₄'s was at 100 K.", "at_300_k_w_per_m_k": 0.551, "along_x_y_and_z_at_300_k_w_per_m_k": [0.542, 0.593, 0.517], "by_temperature_w_per_m_k": {"100 K": 0.293, "150 K": 0.391, "200 K": 0.463, "250 K": 0.514, "300 K": 0.551, "400 K": 0.596, "500 K": 0.622, "600 K": 0.637}}, "dielectric_response": {"method": "Perturbation theory in r²SCAN+rVV10 by our DFT code, on a shifted 2×2×2 mesh, with the ions' part from the harmonic modes at Γ. One soft mode can dominate that part in a cell.", "known_error": "These weren't themselves checked against measurements. In 356 oxide cells both constants were a median 2% above those of a method in VASP, whose static constant erred by about 25% against measured oxides. That one was 1.6 to 1.8 times too high for five of nine films with much La or Zr, and only 0.4 to 0.6 of the four highest measured constants, those of Nb₂O₅, SrTa₂O₆, LaLuO₃ and a bismuth borate.", "electronic_dielectric_constant": 5.04, "static_dielectric_constant": 31.6, "mean_born_charges_e": {"Bi": 4.23, "Nb": 5.64, "O": -2.56}}, "run_times": ["r²SCAN+rVV10 relaxation, perturbation theory with a field and Allen–Feldman sums in our DFT code (102 atoms): 869 s on 16 vCPUs (AMD EPYC)."]}